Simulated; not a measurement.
{"material": "amorphous SiO₂/largely crystalline HfO₂ with an oxide layer of 50% Eu and 50% Nb", "family": "dipole layers between amorphous silica and largely crystalline hafnia", "design": {"dopant": "Eu", "codopant": "Nb", "share": 50}, "added_cations_1e14_per_cm2": {"Eu": 3.63, "Nb": 3.63}, "method": "Learned potentials made this structure. NEP89 quenched the two films, and PET-MAD relaxed them, and then, with every mass set to 25 u, melted the middle of the stack at 5000 K, held it at 3200 K for 4.5 ps, cooled it to 1400 K in 9 ps and then to 100 K, and relaxed it. r²SCAN in VASP at 420 eV (PAW, Γ point, dipole correction) then relaxed it for up to 12 steps, towards 0.12 eV/Å. Atoms tagged 0 stayed where the potentials put them, and those tagged 2 moved as one body. A threshold shift is the vacuum step of a blank, which is the same stack with a layer of HfO₂, less this stack's. The learned potential is poor for open 4f shells, so it melted Y in place of Eu, and only the DFT relaxation tells the two apart. There Eu is trivalent, with its 4f electrons held in the core, so their levels are left out of the gap. Our DFT code has no PAW file of Eu, Gd or Yb with 4f in the core, so VASP calculated these cells. The undoped ones are our DFT code's.", "check_against_measurements": "This method missed its check: for six elements, differences between mean shifts were 0.32 V off, where 0.25 was allowed and predicting no change gives 0.44. That supports a large change's direction, and not its size. The other quantities are unchecked. No measured shift was compared for Eu. No measured shift was compared for Nb.", "limits": "There is no silicon channel, gate metal or fixed charge, and the layer was put at the interface by hand. The potentials have no explicit long-range electrostatics. PET-MAD's energies favour large dipoles more than r²SCAN's do, so it probably exaggerates differences between layers. The slab's free faces can set its gap. The melt's height is fixed by an assumed volume for each oxide, which the added thickness mostly repeats.", "note": "This is one small glass. Its step scatters from glass to glass by 0.6 to 1.2 V, depending on the layer, so only the mean of many is a prediction. A state's shares are of its weight inside VASP's PAW spheres, and another division would give other shares.", "zero_of_the_shifts": "The blank only adds HfO₂ to HfO₂, which should shift nothing, yet its vacuum step lies 0.26 ± 0.05 V from that of the stack with no layer, for an unknown cause. So the zero of these shifts is unsure by about that much, and those from the blank were mostly more negative than the measured ones. This layer's mean shift is negative from the blank and positive from the stack with no layer, so the calculation doesn't show which way it moves a threshold.", "threshold_shift_of_all_cells_V": {"mean": -0.213, "standard_error": 0.067, "cells": 127, "mean_from_the_stack_with_no_layer": 0.052}, "r2SCAN": {"vacuum_step_hafnia_less_silica_eV": -1.074, "slab_gap_eV": 3.528, "highest_filled_state_shares": {"Si": 0.01, "O": 0.95, "Hf": 0.0, "Eu": 0.04, "Nb": 0.0}, "lowest_empty_state_shares": {"Si": 0.01, "O": 0.13, "Hf": 0.0, "Eu": 0.01, "Nb": 0.85}, "threshold_shift_V": -0.167, "largest_force_left_eV_per_angstrom": 0.125, "dopants": {"Eu": {"effective_coordination_number": 5.29, "oxygen_bond_angstrom": 2.288, "share_of_its_oxygens_on_Si": 0.41, "share_of_its_oxygens_on_Hf": 0.55}, "Nb": {"effective_coordination_number": 4.53, "oxygen_bond_angstrom": 1.945, "share_of_its_oxygens_on_Si": 0.29, "share_of_its_oxygens_on_Hf": 0.24}}, "Si_O_Si_bridges": 41, "oxygens_on_one_Si": 14, "O_O_bonds": 0}, "structure_from_the_learned_potentials": {"cell_angstrom": [10.5, 10.5, 30.0], "elements": "Si Si O O O O Si Si O Si Si Si O O Si O O O O O Si Si Si O Si Si O O Si Si O Si O O O O O Si Si O O O O O O O O O O O Si O Si O O O Si O O O Si O O O O O O O O Si Si O O O O O Hf Hf Hf O O O Hf O O O O O Hf O Hf O Hf O O O O Hf O O Hf O Hf Hf Hf O O Hf Hf O Hf O O O O O Hf O O O O O Hf Hf Hf O Hf O Hf O O O O O O Hf O O O O O Hf O Hf Eu O Nb O O Nb Nb Eu O Nb O O O O O O Eu O O O O O Eu O", "tags": "111011101000100000101010100111110001000011100110010010100101111001100101112111111212122221212121122212221112112222121112212121122211112222221121111111111111111111111111", "positions_angstrom": [[0.01, 9.822, 11.134], [8.326, 0.917, 9.403], [1.723, 5.717, 9.82], [2.651, 1.291, 7.42], [10.318, 8.241, 11.129], [2.634, 10.452, 16.286], [3.836, 6.915, 11.651], [8.625, 1.405, 6.31], [7.174, 3.963, 13.897], [2.862, 2.906, 7.35], [1.826, 6.92, 8.703], [10.411, 3.842, 6.26], [3.99, 5.5, 10.783], [6.499, 3.457, 7.583], [7.624, 4.631, 7.627], [4.256, 3.054, 6.428], [7.015, 5.874, 6.804], [8.949, 10.359, 5.888], [5.31, 7.152, 12.294], [7.37, 8.236, 5.762], [9.717, 1.383, 13.279], [3.783, 0.12, 7.457], [2.862, 4.503, 10.156], [3.461, 9.398, 6.426], [6.503, 8.26, 12.009], [7.291, 8.768, 8.968], [8.755, 1.414, 7.953], [0.915, 5.21, 16.194], [1.91, 4.071, 15.575], [8.153, 3.972, 10.475], [8.313, 1.942, 12.717], [7.237, 4.117, 15.474], [2.096, 7.242, 5.557], [6.136, 8.044, 8.078], [7.091, 1.838, 5.824], [0.041, 7.25, 13.69], [9.135, 4.276, 7.173], [0.604, 6.722, 6.044], [6.324, 7.329, 6.614], [3.176, 3.6, 8.808], [0.481, 2.266, 12.763], [10.032, 10.383, 12.632], [8.211, 2.363, 10.097], [7.843, 4.937, 9.191], [9.776, 2.42, 5.678], [7.118, 8.155, 10.483], [1.543, 8.426, 9.152], [1.421, 3.504, 6.843], [3.222, 7.095, 7.88], [9.412, 4.636, 11.218], [3.409, 7.758, 6.402], [8.639, 8.682, 8.009], [6.978, 2.881, 12.722], [4.869, 7.239, 5.893], [3.585, 8.233, 10.726], [10.0, 7.893, 5.779], [8.78, 8.806, 6.36], [1.634, 10.215, 10.849], [7.026, 10.352, 9.216], [5.718, 1.889, 12.92], [2.0, 2.808, 12.772], [6.615, 2.735, 16.136], [6.837, 3.856, 11.442], [5.224, 0.85, 7.233], [3.758, 9.966, 8.918], [2.234, 3.605, 11.344], [3.087, 1.642, 13.023], [0.204, 5.249, 5.424], [0.657, 6.54, 7.661], [2.661, 9.305, 9.944], [5.748, 2.313, 6.711], [9.54, 0.094, 10.093], [0.837, 7.275, 18.313], [6.614, 2.516, 20.941], [8.026, 2.385, 24.571], [9.424, 2.481, 20.712], [5.181, 3.854, 20.468], [4.977, 3.988, 17.299], [5.163, 7.377, 19.832], [6.913, 7.887, 18.709], [1.179, 2.744, 16.23], [2.776, 5.889, 24.565], [7.765, 0.923, 16.156], [10.468, 2.388, 24.514], [9.142, 10.056, 17.072], [8.028, 5.883, 24.566], [2.77, 9.388, 24.569], [10.422, 7.64, 22.557], [9.173, 7.636, 24.144], [9.182, 4.348, 19.032], [6.586, 9.384, 23.044], [4.888, 6.184, 18.037], [9.174, 0.634, 24.146], [0.926, 1.036, 18.672], [7.699, 4.131, 22.754], [3.948, 2.053, 20.549], [7.89, 9.998, 14.702], [3.92, 0.636, 24.144], [5.172, 0.635, 22.559], [7.701, 0.632, 22.758], [2.642, 2.311, 18.958], [5.172, 7.634, 22.557], [3.92, 7.637, 24.141], [3.922, 4.137, 24.146], [10.416, 0.628, 20.358], [5.345, 9.307, 20.604], [4.077, 2.137, 17.416], [1.336, 5.889, 23.038], [8.203, 9.447, 18.666], [5.886, 5.79, 20.818], [6.586, 5.883, 23.043], [7.7, 7.636, 22.756], [5.172, 4.135, 22.561], [10.423, 0.636, 22.558], [9.909, 9.122, 19.852], [10.469, 5.888, 24.511], [1.119, 7.778, 20.106], [5.746, 9.681, 12.411], [6.621, 0.11, 17.561], [2.45, 7.64, 22.75], [2.451, 0.639, 22.752], [1.367, 2.356, 20.888], [6.585, 2.382, 23.044], [7.974, 2.586, 19.348], [1.334, 9.389, 23.039], [0.991, 5.895, 20.907], [3.819, 0.041, 20.845], [10.464, 9.389, 24.513], [1.337, 2.388, 23.041], [2.775, 2.388, 24.57], [8.356, 0.591, 19.723], [8.949, 2.196, 17.465], [3.743, 4.12, 19.048], [3.513, 0.165, 18.888], [5.211, 9.384, 24.512], [9.173, 4.133, 24.141], [5.217, 2.384, 24.518], [5.219, 5.888, 24.517], [8.021, 9.385, 24.576], [2.451, 4.138, 22.754], [3.149, 7.497, 19.68], [0.191, 4.067, 20.406], [10.423, 4.134, 22.556], [10.108, 3.938, 17.216], [0.202, 6.265, 11.749], [5.079, 0.378, 15.14], [1.801, 8.219, 14.154], [7.772, 7.937, 12.985], [9.603, 1.41, 14.898], [8.972, 8.484, 14.421], [4.253, 0.019, 17.053], [0.54, 0.561, 16.458], [1.206, 3.841, 18.683], [4.566, 0.384, 13.386], [2.613, 7.43, 15.512], [6.119, 5.19, 15.972], [3.099, 9.486, 13.533], [8.294, 7.525, 15.768], [0.376, 9.275, 14.991], [2.474, 6.861, 12.589], [2.612, 6.437, 17.513], [1.755, 9.693, 20.919], [6.358, 3.735, 18.772], [4.624, 8.715, 17.052], [2.059, 3.936, 13.961], [8.678, 4.543, 15.997], [6.238, 7.283, 16.685], [3.325, 4.534, 16.217]]}, "structure_after_r2SCAN": {"cell_angstrom": [10.5, 10.5, 30.0], "elements": "Si Si O O O O Si Si O Si Si Si O O Si O O O O O Si Si Si O Si Si O O Si Si O Si O O O O O Si Si O O O O O O O O O O O Si O Si O O O Si O O O Si O O O O O O O O Si Si O O O O O Hf Hf Hf O O O Hf O O O O O Hf O Hf O Hf O O O O Hf O O Hf O Hf Hf Hf O O Hf Hf O Hf O O O O O Hf O O O O O Hf Hf Hf O Hf O Hf O O O O O O Hf O O O O O Hf O Hf Eu O Nb O O Nb Nb Eu O Nb O O O O O O Eu O O O O O Eu O", "tags": "111011101000100000101010100111110001000011100110010010100101111001100101112111111212122221212121122212221112112222121112212121122211112222221121111111111111111111111111", "positions_angstrom": [[0.074, 9.833, 11.145], [8.336, 0.899, 9.409], [1.798, 5.705, 9.809], [2.651, 1.291, 7.42], [10.39, 8.249, 11.186], [3.022, 10.234, 16.398], [4.014, 6.904, 11.591], [8.625, 1.405, 6.31], [7.538, 3.96, 14.002], [2.862, 2.906, 7.35], [1.826, 6.92, 8.703], [10.411, 3.842, 6.26], [4.123, 5.527, 10.669], [6.499, 3.457, 7.583], [7.624, 4.631, 7.627], [4.256, 3.054, 6.428], [7.015, 5.874, 6.804], [8.949, 10.359, 5.888], [5.492, 7.111, 12.227], [7.37, 8.236, 5.762], [9.98, 1.382, 13.335], [3.783, 0.12, 7.457], [2.96, 4.517, 10.15], [3.461, 9.398, 6.426], [6.717, 8.19, 12.009], [7.291, 8.768, 8.968], [8.755, 1.414, 7.953], [1.368, 5.07, 16.305], [2.358, 3.951, 15.648], [8.195, 3.951, 10.456], [8.628, 2.009, 12.721], [7.678, 3.96, 15.588], [2.096, 7.242, 5.557], [6.136, 8.044, 8.078], [7.091, 1.838, 5.824], [0.308, 7.128, 13.703], [9.135, 4.276, 7.173], [0.604, 6.722, 6.044], [6.324, 7.329, 6.614], [3.176, 3.6, 8.808], [0.778, 2.25, 12.878], [10.202, 10.393, 12.656], [8.128, 2.342, 10.08], [7.843, 4.937, 9.191], [9.776, 2.42, 5.678], [7.256, 8.121, 10.46], [1.572, 8.405, 9.206], [1.421, 3.504, 6.843], [3.222, 7.095, 7.88], [9.542, 4.534, 11.104], [3.409, 7.758, 6.402], [8.639, 8.682, 8.009], [7.266, 2.901, 12.818], [4.869, 7.239, 5.893], [3.688, 8.246, 10.722], [10.0, 7.893, 5.779], [8.78, 8.806, 6.36], [1.688, 10.229, 10.838], [7.026, 10.352, 9.216], [6.048, 1.868, 13.068], [2.302, 2.776, 12.802], [7.077, 2.538, 16.177], [6.994, 3.898, 11.568], [5.224, 0.85, 7.233], [3.758, 9.966, 8.918], [2.409, 3.64, 11.388], [3.384, 1.583, 12.913], [0.204, 5.249, 5.424], [0.657, 6.54, 7.661], [2.711, 9.292, 9.969], [5.748, 2.313, 6.711], [9.56, 0.102, 10.126], [1.313, 7.096, 18.464], [7.174, 2.313, 21.032], [8.584, 2.142, 24.638], [9.979, 2.246, 20.771], [5.711, 3.606, 20.551], [5.409, 3.788, 17.424], [5.672, 7.136, 19.978], [7.385, 7.696, 18.846], [1.593, 2.612, 16.237], [3.334, 5.646, 24.632], [8.17, 0.744, 16.258], [11.026, 2.144, 24.581], [9.52, 9.856, 17.167], [8.586, 5.64, 24.633], [3.328, 9.145, 24.636], [10.98, 7.397, 22.624], [9.731, 7.394, 24.211], [9.693, 4.166, 19.142], [7.144, 9.141, 23.111], [5.387, 5.956, 18.231], [9.732, 0.391, 24.213], [1.412, 0.819, 18.772], [8.257, 3.888, 22.821], [4.506, 1.82, 20.651], [8.166, 9.87, 14.795], [4.478, 0.393, 24.211], [5.73, 0.392, 22.626], [8.259, 0.389, 22.825], [3.14, 2.087, 19.09], [5.73, 7.391, 22.624], [4.478, 7.394, 24.208], [4.48, 3.894, 24.212], [10.929, 0.399, 20.441], [5.867, 9.091, 20.698], [4.495, 1.943, 17.495], [1.894, 5.646, 23.105], [8.698, 9.234, 18.797], [6.437, 5.538, 20.905], [7.144, 5.64, 23.11], [8.258, 7.393, 22.823], [5.73, 3.892, 22.628], [10.981, 0.393, 22.625], [10.377, 8.914, 19.964], [11.027, 5.646, 24.578], [1.636, 7.546, 20.252], [6.026, 9.633, 12.415], [6.965, -0.145, 17.578], [3.008, 7.397, 22.817], [3.009, 0.396, 22.819], [1.919, 2.135, 20.975], [7.143, 2.139, 23.111], [8.506, 2.402, 19.438], [1.892, 9.146, 23.106], [1.557, 5.64, 20.995], [4.352, -0.18, 20.929], [11.022, 9.146, 24.58], [1.895, 2.145, 23.108], [3.333, 2.145, 24.637], [8.849, 0.407, 19.762], [9.437, 2.014, 17.554], [4.236, 3.879, 19.178], [3.974, -0.021, 19.004], [5.769, 9.141, 24.578], [9.731, 3.89, 24.208], [5.775, 2.141, 24.585], [5.777, 5.645, 24.584], [8.579, 9.142, 24.644], [3.009, 3.895, 22.821], [3.657, 7.327, 19.836], [0.722, 3.839, 20.479], [10.981, 3.891, 22.622], [10.579, 3.784, 17.305], [0.295, 6.198, 11.72], [5.358, 0.23, 15.194], [2.106, 8.118, 14.129], [7.989, 7.833, 12.963], [9.864, 1.317, 14.951], [9.276, 8.362, 14.398], [4.684, -0.195, 17.136], [0.921, 0.43, 16.524], [1.685, 3.564, 18.752], [4.867, 0.338, 13.412], [2.945, 7.307, 15.48], [6.569, 5.0, 16.165], [3.387, 9.429, 13.535], [8.71, 7.343, 15.769], [0.664, 9.195, 14.958], [2.692, 6.79, 12.563], [3.153, 6.432, 17.543], [2.241, 9.471, 21.01], [6.834, 3.45, 18.836], [4.88, 8.417, 17.219], [2.498, 3.844, 14.03], [9.134, 4.348, 16.1], [6.683, 7.15, 16.798], [3.79, 4.366, 16.304]]}, "run_times": ["melt and quench of 2 cells with the learned potential PET-MAD, 64 runs (168 atoms): 2,501 to 6,194 s each on 4 vCPUs (AMD EPYC, Intel Xeon).", "r²SCAN relaxation in VASP, 128 runs (168 atoms): 1,434 to 18,487 s each on 16 vCPUs (AMD EPYC, Intel Xeon).", "HSE06 single point in VASP, 4 runs (168 atoms): 1,682 to 2,807 s each on 16 vCPUs (AMD EPYC, Intel Xeon)."]}